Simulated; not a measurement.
{"formula": "Y2CS", "space_group": "R-3m", "property": "surface energy and band edges", "of": {"face": "(0 1 -1 2)", "termination": "Y, with CS at 1.45 Å beneath it as cut"}, "method": {"name": "r²SCAN on a slab, with HSE06 for the band edges that are marked so", "program": "dft", "known_error": "In our tests on ten faces, ionisation energies were on average 0.4 eV off in HSE06 and 0.8 in r²SCAN, and up to 1.1 and 1.7 too low (MgO), and seven faces' affinities 0.3 and 0.4 eV off on average, and up to 0.9 and 1.2; the surface energy is untested."}, "notes": ["The cut parts a slightly buckled plane of atoms, and a face that ends in the whole plane can have very different values.", "The slab is bare and stoichiometric. A learned potential (PET-OMat) chose its cut and starting positions, from which r²SCAN relaxed it, with its middle held. A reconstruction may have been missed."], "caution": "Some of these results are doubtful; see the notes after them.", "structure": {"cell": {"a": 3.72, "c": 19.074}, "sites": [["Y", "6c", 0, 0, 0.263], ["C", "3a", 0, 0, 0], ["S", "3b", 0, 0, 0.5]], "relaxed_in": "r²SCAN", "starting_structure": "a calculated one from the Alexandria database", "slab": {"atoms": 28, "thickness_A": 21.4, "surface_cell": {"a": 3.72, "b": 6.71, "gamma": 90.0}}}, "values": {"surface_energy_J_per_m2": 1.86, "ionisation_energy_eV": 1.76, "electron_affinity_eV": 1.65, "ionisation_energy_hse06_eV": 1.84, "electron_affinity_hse06_eV": 1.41, "gap_at_face_eV": 0.12, "tensile_surface_stress_averaged_over_directions_N_per_m": 0.5, "outer_atoms_move_out_from_slab_middle_A": {"Y": -0.31}}, "ground_state": {"method": "r²SCAN", "program": "dft", "energy_above_hull_meV_per_atom": 0, "magnetic_order": "none"}, "notes_on_the_results": {"notes": ["The ionisation energy lies outside the usual range, so it may be wrong.", "The cut breaks 16.0 Y–S (2.83 Å) and 8.0 Y–C (2.53 Å) bonds per nm², besides 8.0 Y–Y (3.44 Å) contacts, for the two new faces together.", "The remaining notes are on the crystal's structure and ground state.", "In r²SCAN, a gap as narrow as this crystal's is often half the real one, or less."]}, "run_times": {"this_property": ["The learned potential PET-OMat, first guess at the structure, which DFT may not use (4 atoms): 8 s on 4 vCPUs (AMD EPYC).", "The learned potential PET-OMat, screening and relaxations of candidate slabs, 3 runs (at most 128 atoms): from 25 s (1 face) to 93 s (13 faces) on 16 vCPUs, summing to 2.5 min.", "r²SCAN relaxation in a fixed cell (24 atoms, 18 k-points, cell with vacuum, 5 steps): 3 s on one H100 GPU.", "r²SCAN single point (24 atoms, 32 k-points, cell with vacuum): 12 s on 16 vCPUs (AMD EPYC).", "r²SCAN single point (4 atoms, 416 k-points): 11 s on 4 vCPUs (Intel Xeon Platinum 8488C).", "r²SCAN relaxation in a fixed cell, 5 runs (cell with vacuum): from 17 s (20 atoms, 24 k-points, 5 steps) to 31 s (56 atoms, 12 k-points, 4 steps) on 16 vCPUs (AMD EPYC), summing to 1.9 min.", "r²SCAN single point, 6 runs (cell with vacuum): from 11 s (20 atoms, 40 k-points) to 35 s (56 atoms, 20 k-points) on 16 vCPUs (AMD EPYC), summing to 1.9 min.", "r²SCAN single point, 4 runs: from 14 s (20 atoms, 15 k-points, cell with vacuum) to 17 s (24 atoms, 15 k-points, cell with vacuum) on 4 vCPUs (AMD EPYC), summing to 62 s.", "r²SCAN single point with band energies, 3 runs (cell with vacuum): from 25 s (28 atoms, 40 k-points, bands at 26 k-points) to 60 s (56 atoms, 20 k-points, bands at 20 k-points) on 16 vCPUs (AMD EPYC), summing to 1.9 min.", "r²SCAN single point with band energies, 2 runs (4 atoms, bands at 1 k-point): 5 s (256 k-points) and 6 s (196 k-points) on 4 vCPUs (AMD EPYC).", "HSE06 single point with band energies, 2 runs (4 atoms, 196 k-points): 10 s (bands at 1 k-point) and 18 s (bands at 5 k-points) on 16 vCPUs.", "HSE06 single point, 3 runs (cell with vacuum): from 25 s (20 atoms, 15 k-points) to 83 s (40 atoms, 9 k-points) on 16 vCPUs (AMD EPYC), summing to 2.7 min.", "Together these used 3.2 vCPU-hours and 3 s of an H100.", "These runs were for 3 cuts of its faces together."]}}